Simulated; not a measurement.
{"property": "XPS core-level shifts at a defect", "host": "hexagonal La₂O₃", "formula": "La2O3", "space_group": "P-3m1", "defect": "N on a site of O next to Y on a site of La", "symbol": "N_O–Y_La(-1)", "charge": -1, "series": ["Core-level shifts of N in hexagonal La₂O₃", "Core-level shifts of Y in hexagonal La₂O₃", "Core-level shifts of the host's atoms around a guest on a site of O next to Y on a site of La in hexagonal La₂O₃"], "method": "Every value is calculated by DFT, and not measured, in the plane-wave PAW program VASP 6.6.1. The cell has 120 sites, on a lattice from r²SCAN in our DFT code, with one mean-value k-point, a cutoff of 410 eV and the PAW files La, N, O and Y_sv. The start is the lowest state of this charge in an earlier search of many sites, shapes and spins, in r²SCAN and HSE06. Its relaxation is in the meta-GGA r²SCAN, as a closed shell. That state's bonds, charges and core levels are used to choose at most three atoms, within 5.5 Å of the defect. On that structure, r²SCAN, the screened hybrid HSE06 and the GGA PBEsol give each one's binding energy as the difference of two total energies (ΔSCF), without and with a whole core hole. Its electron leaves the cell, the valence electrons relax, and the atoms and the other core electrons are held. The hole has no spin, and there is no spin–orbit coupling. Such an energy holds a constant of the PAW file, so only its shift is given, from a reference in the same supercell. Our own code aligns each cell with the perfect one by its far atoms' core levels, and takes out the potential of a charged defect's images, as Kumagai and Oba's point charges (Phys. Rev. B 89, 195205) in the crystal's calculated static permittivity. Bader charges are from critic2, with the smooth valence density summed in the whole density's basins, so they can differ from all-electron ones. The warm-ups start from neutral atoms' density, which in a charged cell draws a harmless warning from VASP's mixer (BRMIX).", "definitions": "A positive shift is to a higher binding energy. It's that between two peaks of one sample, with one Fermi level, in the limit of few defects. A defect that moves the Fermi level also moves all the peaks together, which isn't counted. A charged defect's own potential is counted, with no screening by free carriers or by a nearby defect of the other sign. The initial-state part is from the Kohn–Sham core level in the ground state, and the screening part is the rest, which is negative where the electrons screen the hole better than at the reference. The final state is the one that an SCF with a closed shell reached, and there are no satellites, widths or intensities. Few atoms lie beside a dilute defect, so a shift doesn't show that its peak could be seen. A small v is a vacancy.", "lab_check": "This method missed its lab check, whose mark was a mean miss of 25%. On 36 shifts of a host's atom with one or two known bonds changed, r²SCAN's mean miss was 0.63 eV, or 56% of the measured shifts' mean size (59% in HSE06 and 52% in PBEsol). Of the 34 that were measured at 0.3 eV or more, it gave 33 the right sign and 1 almost no shift, but it gave the smaller shift of Si–H in silicon the wrong sign. All are lines of O, C, Si, Ge or As, so no metal's line was checked, and none was measured at a lone defect in a bulk crystal. They are of the same bond at a surface, at an interface or in a film, where its strain, screening and charge differ. Our shift was too large in 13 of the 14 where our defect was charged (mostly O–H), and too small in 15 of the 22 where it was neutral. On 6 shifts between two forms of a guest, mostly in heavily doped or implanted samples, r²SCAN's mean miss was 2.55 eV (89%), with every sign right. Most of that miss is from two shifts in SiO₂ between forms of opposite charge, which it made about 2.5 times too large.", "known_error": "In our tests in r²SCAN, a cell about twice as large moved 35 shifts at 16 charged defects by a mean 0.02 eV (1.5% of their mean size) and at most 0.08, and 12 shifts at 6 neutral ones by a mean 0.04 eV (6%) and at most 0.15, at a deep defect in silicon. A cutoff of 600 eV with harder PAW files for the light elements moved 20 shifts by a mean 0.01 eV (0.7%). Like atoms' core levels in the perfect cells differ by up to 0.04 eV, and mostly by under 0.01, so a shift of under 0.1 eV means little. Searching 61 defects again, with three times the random moves, found a lower state at 7 of their 183 stable charges (4%).", "notes": ["A list of an atom's neighbours stops at twelve or fourteen, and may skip mere contacts, so more atoms can lie within its range of lengths."], "lines": [{"line": "N 1s", "atom": "N1", "which": "the defect's own N", "neighbours_in_r²SCAN": "1 Y at 2.60 Å, 5 La at 2.64 to 2.79 Å and 6 O at 3.10 to 3.23 Å", "Bader_charge_in_r²SCAN_e": -1.84, "against": "the line of N_O(-1) in the same crystal", "shift_eV": {"r²SCAN": -0.14, "HSE06": -0.07, "PBEsol": -0.09}, "agreement_between_methods": "The three methods don't settle the sign, as at least one is within 0.1 eV of zero. They span 0.07 eV, or 70% of their mean size.", "parts_in_r²SCAN_eV": {"initial_state": 0.04, "screening": -0.18}, "alignment_and_images_included_in_r²SCAN_eV": -0.12, "reference_sites_in_r²SCAN": [{"neighbours": "4 La at 2.33 to 2.39 Å and 3 O at 2.96 to 2.97 Å", "Bader_charge_e": -1.7}]}, {"line": "Y 3d", "atom": "Y2", "which": "the defect's own Y", "neighbours_in_r²SCAN": "6 O at 2.24 to 2.83 Å and 1 N at 2.60 Å", "Bader_charge_in_r²SCAN_e": 2.15, "against": "the line of Y_La(0) in the same crystal", "shift_eV": {"r²SCAN": -0.35, "HSE06": -0.36, "PBEsol": -0.33}, "agreement_between_methods": "The three methods agree on the sign. They span 0.03 eV, or 9% of their mean size.", "parts_in_r²SCAN_eV": {"initial_state": -0.21, "screening": -0.14}, "alignment_and_images_included_in_r²SCAN_eV": -0.11, "reference_sites_in_r²SCAN": [{"neighbours": "7 O at 2.25 to 2.69 Å", "Bader_charge_e": 2.19}]}, {"line": "O 1s", "atom": "O6", "which": "the O whose bonds the defect changes most, or one of several such, which is on or near a site of its own, 2.3 Å from the nearest part of the defect", "neighbours_in_r²SCAN": "1 Y at 2.35 Å and 3 La at 2.35 Å", "Bader_charge_in_r²SCAN_e": -1.38, "against": "the line of O on the same kind of site in the perfect crystal", "shift_eV": {"r²SCAN": -0.11, "HSE06": -0.12, "PBEsol": -0.1}, "shift_from_the_mean_line_of_all_its_sites_eV": {"r²SCAN": 0.02, "HSE06": 0.01, "PBEsol": 0.02}, "agreement_between_methods": "The three methods don't settle the sign, as at least one is within 0.1 eV of zero. They span 0.02 eV, or 18% of their mean size.", "parts_in_r²SCAN_eV": {"initial_state": -0.17, "screening": 0.06}, "alignment_and_images_included_in_r²SCAN_eV": -0.22, "reference_sites_in_r²SCAN": [{"share": 0.33, "neighbours": "6 La at 2.73 Å", "Bader_charge_e": -1.44, "shift_from_the_mean_eV": -0.26}, {"is_this_atom's": true, "share": 0.67, "neighbours": "4 La at 2.37 to 2.45 Å", "Bader_charge_e": -1.36, "shift_from_the_mean_eV": 0.13}]}], "structure_in_r²SCAN": {"shape": "One N lies on a 6-fold site of O, with 1 Y at 2.60 Å, 5 La at 2.64 to 2.79 Å and 6 O at 3.10 to 3.23 Å. One Y lies on a 7-fold site of La, with 6 O at 2.24 to 2.83 Å and 1 N at 2.60 Å. Those two atoms are 2.60 Å apart. The site of O that holds N is of kind 1 of 2, which has 6 La at 2.73 Å in the perfect crystal.", "largest_force_eV_per_Å": 0.03, "triplet_above_the_closed_shell_at_this_structure_and_k_point_eV": 3.04, "nearest_and_most_shifted_atoms": {"columns": "atom, x, y and z (Å from the defect's middle), Bader charge (e), and initial-state shift (eV; La 3d, N 1s, O 1s and Y 3d) from its own site in the perfect crystal, or for one of the defect's own atoms from its reference", "rows": ["N1 -0.901 -0.518 0.780 -1.84 +0.04", "Y2 0.901 0.518 -0.779 +2.15 -0.21", "O3 1.020 -1.638 -1.385 -1.39 -0.17", "O4 -0.905 1.704 -1.381 -1.39 -0.17", "O5 2.827 1.637 -1.311 -1.39 -0.17", "O6 0.949 0.546 -3.126 -1.38 -0.17", "La7 0.954 -1.644 2.285 +2.05 -0.38", "La8 -0.948 1.657 2.281 +2.05 -0.38", "La9 -2.881 0.560 -0.688 +2.05 -0.27", "La10 -0.961 -2.771 -0.688 +2.05 -0.27", "La11 -2.927 -1.679 2.308 +2.05 -0.20", "O12 2.926 -0.562 0.839 -1.45 -0.14", "O13 0.977 2.832 0.843 -1.45 -0.14", "O14 1.010 0.587 3.066 -1.36 -0.20", "O15 -2.977 -1.714 -1.373 -1.37 -0.14", "O16 -0.993 -2.853 3.002 -1.37 -0.16", "La17 -0.975 1.708 -3.813 +2.08 -0.18", "O18 -0.988 3.989 2.988 -1.37 -0.18"]}, "references": {"N_O(-1)": "One N lies on a 4-fold site of O, with 4 La at 2.33 to 2.39 Å and 3 O at 2.96 to 2.97 Å. The site of O that holds N is of kind 2 of 2, which has 4 La at 2.37 to 2.45 Å in the perfect crystal.", "Y_La(0)": "One Y lies on a 7-fold site of La, with 7 O at 2.25 to 2.69 Å."}, "primitive_cell_Å": ["3.9352 0.0000 0.0000", "-1.9676 3.4080 0.0000", "0.0000 0.0000 6.1270"], "supercell_matrix": [[2, 4, 0], [2, -2, 0], [-1, -2, -2]], "nearest_image_Å": 13.6}, "run_times": ["r²SCAN relaxation in VASP, with core levels and a triplet's single point, 3 runs (120 atoms): 2,207 to 3,384 s each on 16 vCPUs (AMD EPYC).", "r²SCAN relaxation of the perfect cell in VASP, with core levels (120 atoms): 1,021 s on 16 vCPUs (AMD EPYC).", "r²SCAN single point in VASP, and its Bader charges in critic2, 4 runs (120 atoms): 481 to 1,846 s each on 16 vCPUs (AMD EPYC).", "r²SCAN single points without a core hole and with each, in VASP, from a semilocal warm-up, 4 runs (120 atoms): 2,306 to 3,855 s each on 16 vCPUs (AMD EPYC).", "HSE06 single point without a core hole, in VASP, from a semilocal warm-up, 4 runs (120 atoms): 1,236 to 1,659 s each on 16 vCPUs (AMD EPYC, Intel Xeon).", "HSE06 single point with a core hole, in VASP, from a semilocal warm-up, 7 runs (120 atoms): 1,027 to 2,114 s each on 16 vCPUs (AMD EPYC, Intel Xeon).", "PBEsol single points without a core hole and with each, in VASP, from a semilocal warm-up, 4 runs (120 atoms): 423 to 1,007 s each on 16 vCPUs (AMD EPYC, Intel Xeon).", "PBEsol single point without a core hole, in VASP, from a semilocal warm-up (120 atoms): 292 s on 16 vCPUs (AMD EPYC)."]}